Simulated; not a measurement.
{"formula": "SnBi", "space_group": "P4/nmm", "property": "relaxed structure and formation energy", "method": {"name": "r²SCAN+rVV10", "program": "dft", "known_error": "On layered crystals in our tests, it missed measured formation enthalpies by 0.08 eV per atom and volumes by 1.9% on average. Its competing phases and elements may have used any of our builds. Put on one zero, their energies agreed within 0.13 meV per atom in nine of ten, but about one magnetic run in fifty ended in another state."}, "notes": ["A learned potential took the relaxation's first steps, and DFT finished it. No distortion of lower symmetry was looked for, except any that an order of spins or orbitals brings, so the crystal may be unstable against one.", "The values with spin–orbit coupling rest on a further run, with no atom moved. All the others leave it out. In our tests on four compounds of Pb, formation energies lay 0.12 eV per atom below measured enthalpies on average without the coupling, and 0.03 below with it.", "The hull is built from a list of measured and predicted phases of these elements, in the same method. Most of those were relaxed by a learned potential and then loosely by DFT, which in a few left the potential's cell as it was.", "Without spin–orbit coupling, which lowers free atoms of Tl, Pb, Bi and Po, the cohesive energy is too high.", "The states at the Fermi level are averaged over about 0.1 eV.", "The formation energy is relative to grey Sn and rhombohedral Bi."], "caution": "Some of these results are doubtful; see the notes after them.", "structure": {"origin_choice": 2, "cell": {"a": 5.242, "c": 4.518}, "sites": [["Sn", "2a", 0.75, 0.25, 0], ["Bi", "2c", 0.25, 0.25, 0.3681]], "relaxed_in": "r²SCAN+rVV10", "before_relaxation": {"source": "a calculated one from the Alexandria database", "space_group": "P4/nmm", "origin_choice": 2, "cell": {"a": 5.307, "c": 4.442}, "sites": [["Sn", "2a", 0.75, 0.25, 0], ["Bi", "2c", 0.25, 0.25, 0.3869]]}}, "values": {"formation_energy_eV_per_atom": 0.086, "energy_above_hull_meV_per_atom": 86, "cohesive_energy_eV_per_atom": 2.92, "band_gap_eV": 0.0, "states_at_fermi_level_per_eV_per_atom": 0.37, "unenhanced_sommerfeld_coefficient_mJ_per_K2_per_mol_of_atoms": 0.87, "density_g_per_cm3": 8.77, "volume_Å3_per_atom": 31.04, "magnetic_order": "none", "formation_energy_with_spin_orbit_eV_per_atom": 0.111, "band_gap_with_spin_orbit_eV": 0.0, "states_at_fermi_level_with_spin_orbit_per_eV_per_atom": 0.4, "dimensions_of_bonding": 2, "is_polar": false, "nearest_neighbours_Å": {"Sn–Bi": 3.1}, "neighbours": {"Sn": "4 Bi at 3.10 Å [tetrahedron, angles 107 to 115°]", "Bi": "4 Sn at 3.10 Å"}, "shortest_distances_of_other_pairs_Å": {"Sn–Sn": 3.71, "Bi–Bi": 3.89}, "lowest_mixture_of_other_formulas": [{"formula": "Bi", "share_of_atoms": 0.5}, {"formula": "Sn", "share_of_atoms": 0.5}], "energy_above_that_mixture_meV_per_atom": 86}, "notes_on_the_results": {"notes": ["In a separate calculation of its elastic constants at 0 K, a strain lowered the structure's energy, so it came out mechanically unstable. These values are for it undistorted.", "The strongest bonds, judged by their lengths, form layers, and the shortest contact between those is Sn–Bi at 3.88 Å.", "Another structure of this formula, one built by analogy in space group Fm-3m, lies 18 meV per atom below the crystal. That structure has a formation energy of 0.068 eV per atom and 30.9 Å³ per atom, and is listed with 2 atoms in its primitive cell. On its own mesh of k-points, that structure's gap is zero in r²SCAN+rVV10.", "No moments survive from a start with parallel spins."]}, "run_times": {"relaxation_and_ground_state": ["The learned potential PET-MAD, first guess at the structure, which DFT may not use (4 atoms): 13 s on 4 vCPUs (AMD EPYC).", "r²SCAN+rVV10 single point, 3 runs (4 atoms): from 5 s (250 k-points, light settings) to 8 s (250 k-points, spin-polarised, light settings) on 4 vCPUs (AMD EPYC), summing to 19 s.", "r²SCAN+rVV10 relaxation (4 atoms, 288 k-points, 7 steps): 13 s on 4 vCPUs (AMD EPYC).", "r²SCAN+rVV10 relaxation (4 atoms, 1,620 k-points, 6 steps): 14 s on 16 vCPUs (AMD EPYC).", "r²SCAN+rVV10 single point with band energies (4 atoms, 360 k-points, bands at 183 k-points): 10 s on 4 vCPUs (AMD EPYC).", "r²SCAN+rVV10 single point with density of states (4 atoms, 1,573 k-points): 18 s on 4 vCPUs (AMD EPYC).", "r²SCAN+rVV10+SOC single point with density of states (4 atoms, 1,573 k-points): 19 s on 16 vCPUs (AMD EPYC).", "Together these used 14 vCPU-minutes."]}}